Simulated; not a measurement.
{"formula": "Sr2ZnIn", "space_group": "Fm-3m", "property": "Bader charges", "method": {"name": "r²SCAN, with Bader's analysis of the density", "program": "our DFT code", "known_error": "In our tests on over 100 crystals, our DFT code's and VASP's mean charges of an element differed by 0.01 e in the median, and by about 0.3 e at most, in perchlorates, where our DFT code's match a calculation with all the electrons."}, "notes": ["A Bader charge is not an oxidation state: in a salt it's usually smaller, and in an alloy it also counts how the atoms share the space.", "Our own script averages the atoms' charges, and gives any maximum of the density on a bond between two like atoms of a non-metal or metalloid to those atoms.", "Electrons between the atoms, as in an electride, count as an atom's unless the density has a maximum there."], "structure": {"cell": {"a": 7.975}, "sites": [["Sr", "8c", 0.25, 0.25, 0.25], ["Zn", "4a", 0, 0, 0], ["In", "4b", 0.5, 0.5, 0.5]], "relaxed_in": "r²SCAN", "starting_structure": "a calculated one from the Alexandria database"}, "values": {"mean_charges_e": {"Sr": 1.27, "Zn": -0.98, "In": -1.55}, "mean_basin_volumes_Å3": {"Sr": 22.1, "Zn": 35.8, "In": 46.8}}, "ground_state": {"method": "r²SCAN", "program": "our DFT code", "energy_above_hull_meV_per_atom": 40, "magnetic_order": "none"}, "run_times": {"this_property": ["Our DFT code, r²SCAN single point with Bader charges (4 atoms, 12×12×12 k-mesh): 9 s on 4 vCPUs (AMD EPYC)."]}}